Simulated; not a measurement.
{"material": "amorphous Sc₀.₉Sr₀.₁O₁.₄₅ on 4H-SiC", "family": "amorphous insulators on GaN and silicon carbide", "design": {"channel": "4H-SiC", "host": "Sc", "guest": "Sr", "share": 0.1, "nitrogen": 0}, "what": "one periodic stack of amorphous Sc₀.₉Sr₀.₁O₁.₄₅ and 4H-SiC(0001), with two interfaces", "formula": "Sc36Sr4C120H24O70Si120", "method": "Quenched from the melt with the learned potential PET-MAD, and partly relaxed in r²SCAN with the channel's inner planes held. The barriers use this stack's line-up, HSE06 edges for the channel, and dielectric-dependent PBE0 edges for the vibrating glass. The channel is two mirrored halves, whose backs are capped with hydrogen and face each other across a gap.", "check_against_measurements": {"summary": "Barriers for holes were compared with 18 photoemission values from three groups, mostly of simple oxides on GaN. A change of insulator within one group's values was 0.63 eV off, against 1.03 eV for predicting no change, but among the metal oxides alone it was hardly better than predicting no change. Barriers for electrons failed the same check (1.6 eV off, no better than no change), and oxynitrides, the interface's own dipole and the other properties are unchecked.", "properties": {"barrier for holes": {"bar": "missed, with an error in a change of 0.63 eV, where 0.5 was allowed and predicting no change gives 1.03", "least_change_taken_as_resolved": "0.65 eV"}}, "failed": {"barrier for electrons": "an error in a change of 1.63 eV, against a bar of 0.50 and 1.60 for predicting no change"}}, "known_limit": "Against 12 measured cases on GaN and SiC, ten of this method's conduction edges were within about 0.8 eV, as often high as low. MgO's was about 3 eV too low, and that of an oxide of Al and Ti 1.5 eV too high. So a change in the barrier for electrons between insulators was no better than predicting none.", "caveats": ["By our own rule, a cell is partly crystallised if its cations' strongest Bragg peak is over half a perfect crystal's. Glassy ones have 0.15 to 0.4 of it, and some lie between.", "The hybrid's gaps of these glasses can miss those of real films by about 2 eV either way. Silica's is 9.9 eV against a measured 8.9 (Afanas'ev and Stesmans, 2000), and MgO's barriers on GaN are 2.3 eV for holes and 0.1 for electrons, against a measured 1.2 and 2.8 (Supardan and colleagues, 2019)."], "quench_ps": 13.8, "partly_crystallised": false, "strongest_bragg_peak_of_the_cations": 0.335, "barriers_ev": {"electrons": 0.282, "holes": 2.493}, "r2scan_gap_at_one_k_point_ev": 2.327, "largest_force_left_ev_angstrom": 0.103, "structure_from_learned_potential": {"lattice_angstrom": [[9.228, 5.328, 0.0], [-9.228, 5.328, 0.0], [0.0, 0.0, 44.136]], "sites_fractional": [["Si", 0.0003, 0.5027, 0.6213], ["Si", 0.1727, 0.8379, 0.6207], ["Si", 0.0032, 0.0064, 0.6221], ["Si", 0.1721, 0.3415, 0.6214], ["Si", 0.3356, 0.6709, 0.6204], ["Si", 0.3329, 0.1737, 0.6226], ["Si", 0.5049, 0.5093, 0.6225], ["Si", 0.6689, 0.838, 0.6204], ["Si", 0.5034, 0.0058, 0.6207], ["Si", 0.6682, 0.3374, 0.622], ["Si", 0.8356, 0.6731, 0.6204], ["Si", 0.8342, 0.1698, 0.6196], ["C", 0.1679, 0.6684, 0.6066], ["C", 0.3371, 0.0079, 0.6073], ["C", 0.1687, 0.1726, 0.6071], ["C", 0.3378, 0.5056, 0.6069], ["C", 0.5018, 0.8383, 0.6067], ["C", 0.5016, 0.3392, 0.6085], ["C", 0.6686, 0.6716, 0.6064], ["C", 0.8356, 0.0032, 0.6066], ["C", 0.6679, 0.1715, 0.6063], ["C", 0.834, 0.5036, 0.6071], ["C", 0.0046, 0.8393, 0.6074], ["C", 0.0029, 0.3372, 0.6071], ["Si", 0.1665, 0.6665, 0.5639], ["Si", 0.334, 0.0018, 0.5642], ["Si", 0.167, 0.1676, 0.5643], ["Si", 0.3342, 0.5007, 0.5641], ["Si", 0.5002, 0.8341, 0.5638], ["Si", 0.5001, 0.3344, 0.5647], ["Si", 0.6666, 0.6671, 0.5639], ["Si", 0.8339, 0.0003, 0.5639], ["Si", 0.6665, 0.1675, 0.5637], ["Si", 0.8332, 0.5003, 0.5642], ["Si", 0.0009, 0.8346, 0.5643], ["Si", 0.0008, 0.334, 0.564], ["C", 0.1667, 0.5, 0.5497], ["C", 0.3333, 0.8333, 0.5497], ["C", 0.1667, 1.0, 0.5497], ["C", 0.3333, 0.3333, 0.5497], ["C", 0.5, 0.6667, 0.5497], ["C", 0.5, 0.1667, 0.5497], ["C", 0.6667, 0.5, 0.5497], ["C", 0.8333, 0.8333, 0.5497], ["C", 0.6667, 1.0, 0.5497], ["C", 0.8333, 0.3333, 0.5497], ["C", 0.0, 0.6667, 0.5497], ["C", 0.0, 0.1667, 0.5497], ["Si", 0.1667, 0.5, 0.5068], ["Si", 0.3333, 0.8333, 0.5068], ["Si", 0.1667, 1.0, 0.5068], ["Si", 0.3333, 0.3333, 0.5068], ["Si", 0.5, 0.6667, 0.5068], ["Si", 0.5, 0.1667, 0.5068], ["Si", 0.6667, 0.5, 0.5068], ["Si", 0.8333, 0.8333, 0.5068], ["Si", 0.6667, 1.0, 0.5068], ["Si", 0.8333, 0.3333, 0.5068], ["Si", 0.0, 0.6667, 0.5068], ["Si", 0.0, 0.1667, 0.5068], ["C", 0.1667, 0.6667, 0.4925], ["C", 0.3333, 0.0, 0.4925], ["C", 0.1667, 0.1667, 0.4925], ["C", 0.3333, 0.5, 0.4925], ["C", 0.5, 0.8333, 0.4925], ["C", 0.5, 0.3333, 0.4925], ["C", 0.6667, 0.6667, 0.4925], ["C", 0.8333, 0.0, 0.4925], ["C", 0.6667, 0.1667, 0.4925], ["C", 0.8333, 0.5, 0.4925], ["C", 0.0, 0.8333, 0.4925], ["C", 0.0, 0.3333, 0.4925], ["Si", 0.1667, 0.6667, 0.4498], ["Si", 0.3333, 0.0, 0.4498], ["Si", 0.1667, 0.1667, 0.4498], ["Si", 0.3333, 0.5, 0.4498], ["Si", 0.5, 0.8333, 0.4498], ["Si", 0.5, 0.3333, 0.4498], ["Si", 0.6667, 0.6667, 0.4498], ["Si", 0.8333, 0.0, 0.4498], ["Si", 0.6667, 0.1667, 0.4498], ["Si", 0.8333, 0.5, 0.4498], ["Si", 0.0, 0.8333, 0.4498], ["Si", 0.0, 0.3333, 0.4498], ["C", 1.0, 0.5, 0.4356], ["C", 0.1667, 0.8333, 0.4356], ["C", 0.0, 0.0, 0.4356], ["C", 0.1667, 0.3333, 0.4356], ["C", 0.3333, 0.6667, 0.4356], ["C", 0.3333, 0.1667, 0.4356], ["C", 0.5, 0.5, 0.4356], ["C", 0.6667, 0.8333, 0.4356], ["C", 0.5, 1.0, 0.4356], ["C", 0.6667, 0.3333, 0.4356], ["C", 0.8333, 0.6667, 0.4356], ["C", 0.8333, 0.1667, 0.4356], ["Si", 1.0, 0.5, 0.3927], ["Si", 0.1667, 0.8333, 0.3927], ["Si", 0.0, 0.0, 0.3927], ["Si", 0.1667, 0.3333, 0.3927], ["Si", 0.3333, 0.6667, 0.3927], ["Si", 0.3333, 0.1667, 0.3927], ["Si", 0.5, 0.5, 0.3927], ["Si", 0.6667, 0.8333, 0.3927], ["Si", 0.5, 1.0, 0.3927], ["Si", 0.6667, 0.3333, 0.3927], ["Si", 0.8333, 0.6667, 0.3927], ["Si", 0.8333, 0.1667, 0.3927], ["C", 0.1667, 0.6667, 0.3784], ["C", 0.3333, 0.0, 0.3784], ["C", 0.1667, 0.1667, 0.3784], ["C", 0.3333, 0.5, 0.3784], ["C", 0.5, 0.8333, 0.3784], ["C", 0.5, 0.3333, 0.3784], ["C", 0.6667, 0.6667, 0.3784], ["C", 0.8333, 0.0, 0.3784], ["C", 0.6667, 0.1667, 0.3784], ["C", 0.8333, 0.5, 0.3784], ["C", 0.0, 0.8333, 0.3784], ["C", 0.0, 0.3333, 0.3784], ["H", 0.1667, 0.6667, 0.3542], ["H", 0.3333, 0.0, 0.3542], ["H", 0.1667, 0.1667, 0.3542], ["H", 0.3333, 0.5, 0.3542], ["H", 0.5, 0.8333, 0.3542], ["H", 0.5, 0.3333, 0.3542], ["H", 0.6667, 0.6667, 0.3542], ["H", 0.8333, 0.0, 0.3542], ["H", 0.6667, 0.1667, 0.3542], ["H", 0.8333, 0.5, 0.3542], ["H", 0.0, 0.8333, 0.3542], ["H", 0.0, 0.3333, 0.3542], ["Si", 0.0015, 0.5023, 0.0001], ["Si", 0.1667, 0.834, 0.0], ["Si", 0.0017, 0.0017, 0.9995], ["Si", 0.1677, 0.3355, 0.9993], ["Si", 0.3327, 0.6678, 0.9998], ["Si", 0.334, 0.1707, 0.0003], ["Si", 0.4997, 0.5017, 0.9994], ["Si", 0.6681, 0.831, 0.999], ["Si", 0.5015, 0.0007, 0.9999], ["Si", 0.662, 0.3354, 0.9992], ["Si", 0.8354, 0.6695, 0.998], ["Si", 0.8329, 0.1674, 0.9999], ["C", 0.1675, 0.6685, 0.0145], ["C", 0.3345, 0.0019, 0.0137], ["C", 0.1668, 0.1683, 0.0141], ["C", 0.3336, 0.502, 0.0138], ["C", 0.5016, 0.8338, 0.0135], ["C", 0.4987, 0.3359, 0.0147], ["C", 0.6675, 0.6664, 0.0136], ["C", 0.8332, 0.0001, 0.0137], ["C", 0.6665, 0.1689, 0.0135], ["C", 0.8327, 0.501, 0.0131], ["C", 0.0011, 0.835, 0.0138], ["C", 0.9998, 0.334, 0.0139], ["Si", 0.1668, 0.6669, 0.0571], ["Si", 0.3334, 0.0003, 0.0568], ["Si", 0.1666, 0.167, 0.0569], ["Si", 0.3334, 0.5003, 0.0568], ["Si", 0.5004, 0.8333, 0.0567], ["Si", 0.4999, 0.334, 0.0571], ["Si", 0.667, 0.6666, 0.0566], ["Si", 0.8333, 0.9998, 0.0567], ["Si", 0.6667, 0.1672, 0.0567], ["Si", 0.833, 0.5003, 0.0564], ["Si", 1.0, 0.8335, 0.0567], ["Si", 0.9999, 0.3333, 0.0568], ["C", 0.1667, 0.5, 0.0712], ["C", 0.3333, 0.8333, 0.0712], ["C", 0.1667, 1.0, 0.0712], ["C", 0.3333, 0.3333, 0.0712], ["C", 0.5, 0.6667, 0.0712], ["C", 0.5, 0.1667, 0.0712], ["C", 0.6667, 0.5, 0.0712], ["C", 0.8333, 0.8333, 0.0712], ["C", 0.6667, 1.0, 0.0712], ["C", 0.8333, 0.3333, 0.0712], ["C", 0.0, 0.6667, 0.0712], ["C", 0.0, 0.1667, 0.0712], ["Si", 0.1667, 0.5, 0.1141], ["Si", 0.3333, 0.8333, 0.1141], ["Si", 0.1667, 1.0, 0.1141], ["Si", 0.3333, 0.3333, 0.1141], ["Si", 0.5, 0.6667, 0.1141], ["Si", 0.5, 0.1667, 0.1141], ["Si", 0.6667, 0.5, 0.1141], ["Si", 0.8333, 0.8333, 0.1141], ["Si", 0.6667, 1.0, 0.1141], ["Si", 0.8333, 0.3333, 0.1141], ["Si", 0.0, 0.6667, 0.1141], ["Si", 0.0, 0.1667, 0.1141], ["C", 0.1667, 0.6667, 0.1284], ["C", 0.3333, 0.0, 0.1284], ["C", 0.1667, 0.1667, 0.1284], ["C", 0.3333, 0.5, 0.1284], ["C", 0.5, 0.8333, 0.1284], ["C", 0.5, 0.3333, 0.1284], ["C", 0.6667, 0.6667, 0.1284], ["C", 0.8333, 0.0, 0.1284], ["C", 0.6667, 0.1667, 0.1284], ["C", 0.8333, 0.5, 0.1284], ["C", 0.0, 0.8333, 0.1284], ["C", 0.0, 0.3333, 0.1284], ["Si", 0.1667, 0.6667, 0.1712], ["Si", 0.3333, 0.0, 0.1712], ["Si", 0.1667, 0.1667, 0.1712], ["Si", 0.3333, 0.5, 0.1712], ["Si", 0.5, 0.8333, 0.1712], ["Si", 0.5, 0.3333, 0.1712], ["Si", 0.6667, 0.6667, 0.1712], ["Si", 0.8333, 0.0, 0.1712], ["Si", 0.6667, 0.1667, 0.1712], ["Si", 0.8333, 0.5, 0.1712], ["Si", 0.0, 0.8333, 0.1712], ["Si", 0.0, 0.3333, 0.1712], ["C", 1.0, 0.5, 0.1853], ["C", 0.1667, 0.8333, 0.1853], ["C", 0.0, 0.0, 0.1853], ["C", 0.1667, 0.3333, 0.1853], ["C", 0.3333, 0.6667, 0.1853], ["C", 0.3333, 0.1667, 0.1853], ["C", 0.5, 0.5, 0.1853], ["C", 0.6667, 0.8333, 0.1853], ["C", 0.5, 1.0, 0.1853], ["C", 0.6667, 0.3333, 0.1853], ["C", 0.8333, 0.6667, 0.1853], ["C", 0.8333, 0.1667, 0.1853], ["Si", 1.0, 0.5, 0.2282], ["Si", 0.1667, 0.8333, 0.2282], ["Si", 0.0, 0.0, 0.2282], ["Si", 0.1667, 0.3333, 0.2282], ["Si", 0.3333, 0.6667, 0.2282], ["Si", 0.3333, 0.1667, 0.2282], ["Si", 0.5, 0.5, 0.2282], ["Si", 0.6667, 0.8333, 0.2282], ["Si", 0.5, 1.0, 0.2282], ["Si", 0.6667, 0.3333, 0.2282], ["Si", 0.8333, 0.6667, 0.2282], ["Si", 0.8333, 0.1667, 0.2282], ["C", 0.1667, 0.6667, 0.2425], ["C", 0.3333, 0.0, 0.2425], ["C", 0.1667, 0.1667, 0.2425], ["C", 0.3333, 0.5, 0.2425], ["C", 0.5, 0.8333, 0.2425], ["C", 0.5, 0.3333, 0.2425], ["C", 0.6667, 0.6667, 0.2425], ["C", 0.8333, 0.0, 0.2425], ["C", 0.6667, 0.1667, 0.2425], ["C", 0.8333, 0.5, 0.2425], ["C", 0.0, 0.8333, 0.2425], ["C", 0.0, 0.3333, 0.2425], ["H", 0.1667, 0.6667, 0.2667], ["H", 0.3333, 0.0, 0.2667], ["H", 0.1667, 0.1667, 0.2667], ["H", 0.3333, 0.5, 0.2667], ["H", 0.5, 0.8333, 0.2667], ["H", 0.5, 0.3333, 0.2667], ["H", 0.6667, 0.6667, 0.2667], ["H", 0.8333, 0.0, 0.2667], ["H", 0.6667, 0.1667, 0.2667], ["H", 0.8333, 0.5, 0.2667], ["H", 0.0, 0.8333, 0.2667], ["H", 0.0, 0.3333, 0.2667], ["O", 0.0118, 0.2244, 0.8485], ["O", 0.6638, 0.1177, 0.9038], ["Sr", 0.9022, 0.2953, 0.8061], ["Sc", 0.901, 0.5857, 0.7538], ["Sc", 0.2278, 0.9923, 0.746], ["Sc", 0.3555, 0.5334, 0.6878], ["O", 0.7226, 0.0279, 0.7646], ["O", 0.7741, 0.5991, 0.7182], ["Sc", 0.425, 0.5983, 0.9303], ["Sc", 0.1437, 0.4263, 0.8708], ["Sc", 0.839, 0.329, 0.6851], ["O", 0.4389, 0.4368, 0.7798], ["O", 0.3281, 0.6666, 0.9622], ["O", 0.5001, 0.2554, 0.8345], ["O", 0.2515, 0.3719, 0.7182], ["O", 0.6009, 0.5569, 0.8415], ["O", 0.3037, 0.443, 0.8428], ["O", 0.3405, 0.6738, 0.6579], ["O", 0.2828, 0.8459, 0.9082], ["Sc", 0.583, 0.1452, 0.7506], ["Sc", 0.1286, 0.8391, 0.8814], ["O", 0.253, 0.5809, 0.9043], ["O", 0.6655, 0.3268, 0.6595], ["Sc", 0.9168, 0.0812, 0.7415], ["Sc", 0.0874, 0.4149, 0.732], ["Sc", 0.3485, 0.8374, 0.6854], ["O", 0.1121, 0.0869, 0.7298], ["O", 0.3405, 0.1747, 0.963], ["O", 0.4835, 0.2687, 0.7306], ["O", 0.8306, 0.1632, 0.962], ["O", 0.4068, 0.1546, 0.9057], ["O", 0.0404, 0.9472, 0.8957], ["Sc", 0.7929, 0.5636, 0.8758], ["Sc", 0.343, 0.011, 0.9394], ["Sc", 0.1596, 0.6605, 0.9352], ["O", 0.1901, 0.3565, 0.6588], ["O", 0.167, 0.6216, 0.8505], ["O", 0.7372, 0.5811, 0.7769], ["Sc", 0.1391, 0.181, 0.6863], ["Sc", 0.4854, 0.1808, 0.6879], ["O", 0.5034, 0.9988, 0.9621], ["O", 0.6691, 0.8255, 0.9615], ["O", 0.8356, 0.0033, 0.9134], ["O", 0.8322, 0.6818, 0.6572], ["O", 0.987, 0.6399, 0.8988], ["Sc", 0.025, 0.0304, 0.8545], ["Sr", 0.8255, 0.3649, 0.9286], ["O", 0.4089, 0.433, 0.904], ["O", 0.0887, 0.7808, 0.7468], ["Sc", 0.268, 0.736, 0.7594], ["O", 0.0612, 0.276, 0.7669], ["O", 0.0779, 0.5789, 0.7821], ["O", 0.3905, 0.9629, 0.771], ["Sr", 0.0096, 0.6907, 0.691], ["Sc", 0.6523, 0.7608, 0.8684], ["O", 0.9541, 0.2205, 0.7085], ["Sc", 0.4925, 0.3391, 0.9325], ["O", 0.4928, 0.4987, 0.962], ["O", 0.0128, 0.5124, 0.9632], ["O", 0.241, 0.6348, 0.7185], ["Sc", 0.8709, 0.8368, 0.9312], ["Sc", 0.0049, 0.1795, 0.9379], ["Sr", 0.5701, 0.9584, 0.8125], ["O", 0.49, 0.7475, 0.8419], ["Sc", 0.5833, 0.4851, 0.7429], ["O", 0.6714, 0.842, 0.6579], ["O", 0.4371, 0.7174, 0.778], ["O", 0.5133, 0.5314, 0.6601], ["Sc", 0.053, 0.6621, 0.8222], ["Sc", 0.5951, 0.8137, 0.744], ["O", 0.8518, 0.5157, 0.8327], ["O", 0.1633, 0.331, 0.9625], ["O", 0.7488, 0.6972, 0.8976], ["O", 0.6499, 0.3808, 0.8927], ["Sc", 0.4116, 0.354, 0.8629], ["O", 0.3879, 0.9579, 0.8513], ["O", 0.6432, 0.3347, 0.9625], ["O", 0.697, 0.3043, 0.7789], ["O", 0.2366, 0.1545, 0.852], ["O", 0.0104, 0.0221, 0.659], ["O", 0.0004, 0.0064, 0.9621], ["O", 0.5324, 0.6201, 0.719], ["O", 0.9919, 0.2996, 0.9031], ["Sc", 0.364, 0.7654, 0.8745], ["O", 0.1755, 0.8343, 0.9625], ["O", 0.5072, 0.005, 0.6587], ["O", 0.8436, 0.6848, 0.9615], ["O", 0.6627, 0.1708, 0.7082], ["Sc", 0.8275, 0.1277, 0.8755], ["O", 0.8029, 0.9429, 0.8503], ["Sc", 0.6563, 0.4294, 0.8099], ["Sc", 0.5545, 0.1629, 0.873], ["Sc", 0.3081, 0.0655, 0.8234], ["O", 0.5333, 0.7887, 0.9032], ["O", 0.3323, 0.9926, 0.7085], ["Sc", 0.6506, 0.9705, 0.9338], ["O", 0.7139, 0.1682, 0.8447], ["O", 0.8215, 0.1669, 0.6565], ["O", 0.9873, 0.4934, 0.6583], ["O", 0.1923, 0.8344, 0.657], ["O", 0.7783, 0.9, 0.7156], ["O", 0.9294, 0.4592, 0.7229], ["O", 0.0859, 0.863, 0.8359], ["Sc", 0.4429, 0.5782, 0.8132], ["Sc", 0.6955, 0.0043, 0.6866], ["O", 0.3283, 0.1824, 0.6604], ["Sc", 0.2522, 0.2754, 0.7609], ["Sc", 0.703, 0.7006, 0.6875], ["O", 0.5156, 0.8781, 0.7133], ["O", 0.2426, 0.111, 0.784]]}, "structure_after_r2scan": {"lattice_angstrom": [[9.228, 5.328, 0.0], [-9.228, 5.328, 0.0], [0.0, 0.0, 44.136]], "sites_fractional": [["Si", 0.9988, 0.4991, 0.6211], ["Si", 0.1729, 0.8356, 0.6212], ["Si", 0.0012, 0.0025, 0.6218], ["Si", 0.17, 0.3371, 0.6213], ["Si", 0.3345, 0.6675, 0.6207], ["Si", 0.3321, 0.1692, 0.6221], ["Si", 0.5033, 0.5058, 0.6223], ["Si", 0.6682, 0.8355, 0.6208], ["Si", 0.5032, 0.0031, 0.6207], ["Si", 0.6668, 0.3346, 0.6217], ["Si", 0.8349, 0.6698, 0.6203], ["Si", 0.8332, 0.167, 0.6195], ["C", 0.167, 0.6661, 0.607], ["C", 0.3366, 0.0046, 0.6073], ["C", 0.1676, 0.1691, 0.6072], ["C", 0.3361, 0.5024, 0.607], ["C", 0.501, 0.8352, 0.607], ["C", 0.5004, 0.3362, 0.6084], ["C", 0.6679, 0.6693, 0.6066], ["C", 0.8344, 0.0006, 0.6066], ["C", 0.6674, 0.1692, 0.6063], ["C", 0.8329, 0.5009, 0.607], ["C", 0.0043, 0.8363, 0.6076], ["C", 0.0019, 0.3342, 0.607], ["Si", 0.1664, 0.6662, 0.5641], ["Si", 0.3339, 0.0011, 0.5642], ["Si", 0.1668, 0.167, 0.5642], ["Si", 0.3339, 0.5003, 0.5641], ["Si", 0.5001, 0.8336, 0.564], ["Si", 0.4999, 0.3339, 0.5646], ["Si", 0.6664, 0.6669, 0.5639], ["Si", 0.8336, 0.9998, 0.5639], ["Si", 0.6663, 0.1671, 0.5638], ["Si", 0.8329, 0.4998, 0.5641], ["Si", 0.001, 0.8341, 0.5643], ["Si", 0.0006, 0.3335, 0.564], ["C", 0.1667, 0.5, 0.5497], ["C", 0.3333, 0.8333, 0.5497], ["C", 0.1667, 1.0, 0.5497], ["C", 0.3333, 0.3333, 0.5497], ["C", 0.5, 0.6667, 0.5497], ["C", 0.5, 0.1667, 0.5497], ["C", 0.6667, 0.5, 0.5497], ["C", 0.8333, 0.8333, 0.5497], ["C", 0.6667, 1.0, 0.5497], ["C", 0.8333, 0.3333, 0.5497], ["C", 0.0, 0.6667, 0.5497], ["C", 0.0, 0.1667, 0.5497], ["Si", 0.1667, 0.5, 0.5068], ["Si", 0.3333, 0.8333, 0.5068], ["Si", 0.1667, 1.0, 0.5068], ["Si", 0.3333, 0.3333, 0.5068], ["Si", 0.5, 0.6667, 0.5068], ["Si", 0.5, 0.1667, 0.5068], ["Si", 0.6667, 0.5, 0.5068], ["Si", 0.8333, 0.8333, 0.5068], ["Si", 0.6667, 1.0, 0.5068], ["Si", 0.8333, 0.3333, 0.5068], ["Si", 0.0, 0.6667, 0.5068], ["Si", 0.0, 0.1667, 0.5068], ["C", 0.1667, 0.6667, 0.4925], ["C", 0.3333, 0.0, 0.4925], ["C", 0.1667, 0.1667, 0.4925], ["C", 0.3333, 0.5, 0.4925], ["C", 0.5, 0.8333, 0.4925], ["C", 0.5, 0.3333, 0.4925], ["C", 0.6667, 0.6667, 0.4925], ["C", 0.8333, 0.0, 0.4925], ["C", 0.6667, 0.1667, 0.4925], ["C", 0.8333, 0.5, 0.4925], ["C", 0.0, 0.8333, 0.4925], ["C", 0.0, 0.3333, 0.4925], ["Si", 0.1667, 0.6667, 0.4498], ["Si", 0.3333, 0.0, 0.4498], ["Si", 0.1667, 0.1667, 0.4498], ["Si", 0.3333, 0.5, 0.4498], ["Si", 0.5, 0.8333, 0.4498], ["Si", 0.5, 0.3333, 0.4498], ["Si", 0.6667, 0.6667, 0.4498], ["Si", 0.8333, 0.0, 0.4498], ["Si", 0.6667, 0.1667, 0.4498], ["Si", 0.8333, 0.5, 0.4498], ["Si", 0.0, 0.8333, 0.4498], ["Si", 0.0, 0.3333, 0.4498], ["C", 1.0, 0.5, 0.4356], ["C", 0.1667, 0.8333, 0.4356], ["C", 0.0, 0.0, 0.4356], ["C", 0.1667, 0.3333, 0.4356], ["C", 0.3333, 0.6667, 0.4356], ["C", 0.3333, 0.1667, 0.4356], ["C", 0.5, 0.5, 0.4356], ["C", 0.6667, 0.8333, 0.4356], ["C", 0.5, 1.0, 0.4356], ["C", 0.6667, 0.3333, 0.4356], ["C", 0.8333, 0.6667, 0.4356], ["C", 0.8333, 0.1667, 0.4356], ["Si", 1.0, 0.5, 0.3927], ["Si", 0.1667, 0.8333, 0.3927], ["Si", 0.0, 0.0, 0.3927], ["Si", 0.1667, 0.3333, 0.3927], ["Si", 0.3333, 0.6667, 0.3927], ["Si", 0.3333, 0.1667, 0.3927], ["Si", 0.5, 0.5, 0.3927], ["Si", 0.6667, 0.8333, 0.3927], ["Si", 0.5, 1.0, 0.3927], ["Si", 0.6667, 0.3333, 0.3927], ["Si", 0.8333, 0.6667, 0.3927], ["Si", 0.8333, 0.1667, 0.3927], ["C", 0.1667, 0.6667, 0.3784], ["C", 0.3333, 0.0, 0.3784], ["C", 0.1667, 0.1667, 0.3784], ["C", 0.3333, 0.5, 0.3784], ["C", 0.5, 0.8333, 0.3784], ["C", 0.5, 0.3333, 0.3784], ["C", 0.6667, 0.6667, 0.3784], ["C", 0.8333, 0.0, 0.3784], ["C", 0.6667, 0.1667, 0.3784], ["C", 0.8333, 0.5, 0.3784], ["C", 0.0, 0.8333, 0.3784], ["C", 0.0, 0.3333, 0.3784], ["H", 0.1667, 0.6667, 0.3542], ["H", 0.3333, 0.0, 0.3542], ["H", 0.1667, 0.1667, 0.3542], ["H", 0.3333, 0.5, 0.3542], ["H", 0.5, 0.8333, 0.3542], ["H", 0.5, 0.3333, 0.3542], ["H", 0.6667, 0.6667, 0.3542], ["H", 0.8333, 0.0, 0.3542], ["H", 0.6667, 0.1667, 0.3542], ["H", 0.8333, 0.5, 0.3542], ["H", 0.0, 0.8333, 0.3542], ["H", 0.0, 0.3333, 0.3542], ["Si", 0.9974, 0.4971, 0.0002], ["Si", 0.1637, 0.8295, 0.0004], ["Si", 0.9988, 0.997, 0.9996], ["Si", 0.1646, 0.3309, 0.9991], ["Si", 0.3306, 0.6636, 0.0002], ["Si", 0.3318, 0.1658, 0.0004], ["Si", 0.4974, 0.4971, 0.9996], ["Si", 0.6665, 0.8273, 0.9996], ["Si", 0.4982, 0.9968, 0.9999], ["Si", 0.6607, 0.3318, 0.9992], ["Si", 0.8328, 0.6649, 0.9987], ["Si", 0.8299, 0.163, 1.0], ["C", 0.1649, 0.6642, 0.0144], ["C", 0.3319, 0.9977, 0.0138], ["C", 0.1648, 0.1645, 0.0138], ["C", 0.3312, 0.4978, 0.0137], ["C", 0.4995, 0.8306, 0.0134], ["C", 0.4969, 0.3319, 0.0145], ["C", 0.6652, 0.6624, 0.0139], ["C", 0.8315, 0.9969, 0.0139], ["C", 0.664, 0.1651, 0.0134], ["C", 0.8305, 0.4973, 0.0134], ["C", 0.9989, 0.8315, 0.014], ["C", 0.9974, 0.3301, 0.0138], ["Si", 0.1663, 0.6661, 0.0571], ["Si", 0.3331, 0.9996, 0.0569], ["Si", 0.1662, 0.1663, 0.0568], ["Si", 0.3328, 0.4994, 0.0567], ["Si", 0.5, 0.8328, 0.0567], ["Si", 0.4995, 0.3334, 0.057], ["Si", 0.6664, 0.6657, 0.0567], ["Si", 0.833, 0.9993, 0.0568], ["Si", 0.6663, 0.1666, 0.0567], ["Si", 0.8325, 0.4995, 0.0565], ["Si", 0.9997, 0.833, 0.0568], ["Si", 0.9995, 0.3326, 0.0567], ["C", 0.1667, 0.5, 0.0712], ["C", 0.3333, 0.8333, 0.0712], ["C", 0.1667, 1.0, 0.0712], ["C", 0.3333, 0.3333, 0.0712], ["C", 0.5, 0.6667, 0.0712], ["C", 0.5, 0.1667, 0.0712], ["C", 0.6667, 0.5, 0.0712], ["C", 0.8333, 0.8333, 0.0712], ["C", 0.6667, 1.0, 0.0712], ["C", 0.8333, 0.3333, 0.0712], ["C", 0.0, 0.6667, 0.0712], ["C", 0.0, 0.1667, 0.0712], ["Si", 0.1667, 0.5, 0.1141], ["Si", 0.3333, 0.8333, 0.1141], ["Si", 0.1667, 1.0, 0.1141], ["Si", 0.3333, 0.3333, 0.1141], ["Si", 0.5, 0.6667, 0.1141], ["Si", 0.5, 0.1667, 0.1141], ["Si", 0.6667, 0.5, 0.1141], ["Si", 0.8333, 0.8333, 0.1141], ["Si", 0.6667, 1.0, 0.1141], ["Si", 0.8333, 0.3333, 0.1141], ["Si", 0.0, 0.6667, 0.1141], ["Si", 0.0, 0.1667, 0.1141], ["C", 0.1667, 0.6667, 0.1284], ["C", 0.3333, 0.0, 0.1284], ["C", 0.1667, 0.1667, 0.1284], ["C", 0.3333, 0.5, 0.1284], ["C", 0.5, 0.8333, 0.1284], ["C", 0.5, 0.3333, 0.1284], ["C", 0.6667, 0.6667, 0.1284], ["C", 0.8333, 0.0, 0.1284], ["C", 0.6667, 0.1667, 0.1284], ["C", 0.8333, 0.5, 0.1284], ["C", 0.0, 0.8333, 0.1284], ["C", 0.0, 0.3333, 0.1284], ["Si", 0.1667, 0.6667, 0.1712], ["Si", 0.3333, 0.0, 0.1712], ["Si", 0.1667, 0.1667, 0.1712], ["Si", 0.3333, 0.5, 0.1712], ["Si", 0.5, 0.8333, 0.1712], ["Si", 0.5, 0.3333, 0.1712], ["Si", 0.6667, 0.6667, 0.1712], ["Si", 0.8333, 0.0, 0.1712], ["Si", 0.6667, 0.1667, 0.1712], ["Si", 0.8333, 0.5, 0.1712], ["Si", 0.0, 0.8333, 0.1712], ["Si", 0.0, 0.3333, 0.1712], ["C", 1.0, 0.5, 0.1853], ["C", 0.1667, 0.8333, 0.1853], ["C", 0.0, 0.0, 0.1853], ["C", 0.1667, 0.3333, 0.1853], ["C", 0.3333, 0.6667, 0.1853], ["C", 0.3333, 0.1667, 0.1853], ["C", 0.5, 0.5, 0.1853], ["C", 0.6667, 0.8333, 0.1853], ["C", 0.5, 1.0, 0.1853], ["C", 0.6667, 0.3333, 0.1853], ["C", 0.8333, 0.6667, 0.1853], ["C", 0.8333, 0.1667, 0.1853], ["Si", 1.0, 0.5, 0.2282], ["Si", 0.1667, 0.8333, 0.2282], ["Si", 0.0, 0.0, 0.2282], ["Si", 0.1667, 0.3333, 0.2282], ["Si", 0.3333, 0.6667, 0.2282], ["Si", 0.3333, 0.1667, 0.2282], ["Si", 0.5, 0.5, 0.2282], ["Si", 0.6667, 0.8333, 0.2282], ["Si", 0.5, 1.0, 0.2282], ["Si", 0.6667, 0.3333, 0.2282], ["Si", 0.8333, 0.6667, 0.2282], ["Si", 0.8333, 0.1667, 0.2282], ["C", 0.1667, 0.6667, 0.2425], ["C", 0.3333, 0.0, 0.2425], ["C", 0.1667, 0.1667, 0.2425], ["C", 0.3333, 0.5, 0.2425], ["C", 0.5, 0.8333, 0.2425], ["C", 0.5, 0.3333, 0.2425], ["C", 0.6667, 0.6667, 0.2425], ["C", 0.8333, 0.0, 0.2425], ["C", 0.6667, 0.1667, 0.2425], ["C", 0.8333, 0.5, 0.2425], ["C", 0.0, 0.8333, 0.2425], ["C", 0.0, 0.3333, 0.2425], ["H", 0.1667, 0.6667, 0.2667], ["H", 0.3333, 0.0, 0.2667], ["H", 0.1667, 0.1667, 0.2667], ["H", 0.3333, 0.5, 0.2667], ["H", 0.5, 0.8333, 0.2667], ["H", 0.5, 0.3333, 0.2667], ["H", 0.6667, 0.6667, 0.2667], ["H", 0.8333, 0.0, 0.2667], ["H", 0.6667, 0.1667, 0.2667], ["H", 0.8333, 0.5, 0.2667], ["H", 0.0, 0.8333, 0.2667], ["H", 0.0, 0.3333, 0.2667], ["O", 0.9985, 0.1989, 0.8486], ["O", 0.6519, 0.1016, 0.9043], ["Sr", 0.8882, 0.2643, 0.8051], ["Sc", 0.9035, 0.5707, 0.7521], ["Sc", 0.226, 0.9696, 0.7463], ["Sc", 0.346, 0.5203, 0.6878], ["O", 0.7159, 0.0032, 0.7649], ["O", 0.7716, 0.5872, 0.7176], ["Sc", 0.4076, 0.5756, 0.9306], ["Sc", 0.1331, 0.4041, 0.8706], ["Sc", 0.8323, 0.3229, 0.684], ["O", 0.4425, 0.4145, 0.781], ["O", 0.3241, 0.6597, 0.9624], ["O", 0.4812, 0.2271, 0.8355], ["O", 0.2396, 0.351, 0.7167], ["O", 0.5945, 0.5363, 0.8427], ["O", 0.2933, 0.4123, 0.8439], ["O", 0.3392, 0.6689, 0.6584], ["O", 0.2672, 0.8283, 0.9081], ["Sc", 0.5765, 0.0849, 0.7493], ["Sc", 0.1065, 0.8126, 0.8816], ["O", 0.237, 0.5606, 0.9049], ["O", 0.6631, 0.3239, 0.6594], ["Sc", 0.9209, 0.0563, 0.7417], ["Sc", 0.0782, 0.3855, 0.7315], ["Sc", 0.3588, 0.8398, 0.6846], ["O", 0.1121, 0.0647, 0.7281], ["O", 0.3381, 0.165, 0.963], ["O", 0.4528, 0.2704, 0.7278], ["O", 0.8252, 0.1551, 0.9621], ["O", 0.3911, 0.1413, 0.9048], ["O", 0.0183, 0.9212, 0.8955], ["Sc", 0.7662, 0.5392, 0.8737], ["Sc", 0.3317, 0.9983, 0.9387], ["Sc", 0.156, 0.6496, 0.9369], ["O", 0.1855, 0.3458, 0.6588], ["O", 0.1537, 0.5923, 0.85], ["O", 0.7368, 0.5422, 0.7765], ["Sc", 0.1476, 0.1667, 0.685], ["Sc", 0.4859, 0.1824, 0.689], ["O", 0.4949, 0.9912, 0.962], ["O", 0.6694, 0.8202, 0.9622], ["O", 0.8228, 0.9882, 0.9138], ["O", 0.8316, 0.675, 0.6571], ["O", 0.9651, 0.614, 0.8956], ["Sc", 0.0058, 0.003, 0.8543], ["Sr", 0.82, 0.356, 0.9274], ["O", 0.3936, 0.4119, 0.9049], ["O", 0.0901, 0.7603, 0.7448], ["Sc", 0.259, 0.7049, 0.7607], ["O", 0.0608, 0.2523, 0.7661], ["O", 0.0628, 0.555, 0.7825], ["O", 0.3765, 0.9263, 0.7716], ["Sr", 0.0087, 0.6821, 0.6899], ["Sc", 0.6356, 0.7374, 0.87], ["O", 0.933, 0.1876, 0.7096], ["Sc", 0.4875, 0.3273, 0.9333], ["O", 0.4884, 0.4899, 0.9622], ["O", 0.0034, 0.5023, 0.9632], ["O", 0.2432, 0.6122, 0.7197], ["Sc", 0.8537, 0.8203, 0.9322], ["Sc", 0.9961, 0.1673, 0.9384], ["Sr", 0.5589, 0.9313, 0.8136], ["O", 0.4722, 0.7179, 0.8431], ["Sc", 0.5823, 0.4732, 0.7424], ["O", 0.6709, 0.8383, 0.6584], ["O", 0.4348, 0.6922, 0.7785], ["O", 0.5098, 0.525, 0.6599], ["Sc", 0.0295, 0.6266, 0.8231], ["Sc", 0.5882, 0.7912, 0.7438], ["O", 0.8299, 0.4747, 0.8325], ["O", 0.1574, 0.324, 0.9621], ["O", 0.7286, 0.6718, 0.8993], ["O", 0.6327, 0.3589, 0.8927], ["Sc", 0.3932, 0.3177, 0.8654], ["O", 0.3767, 0.9334, 0.8513], ["O", 0.643, 0.3302, 0.9624], ["O", 0.659, 0.2407, 0.7804], ["O", 0.2178, 0.1215, 0.8523], ["O", 0.0054, 0.0134, 0.6588], ["O", 0.9945, 0.9973, 0.9621], ["O", 0.5257, 0.6046, 0.7186], ["O", 0.9799, 0.2806, 0.9026], ["Sc", 0.3469, 0.7419, 0.8748], ["O", 0.1708, 0.826, 0.9629], ["O", 0.5082, 0.0024, 0.6587], ["O", 0.8404, 0.6762, 0.9621], ["O", 0.6599, 0.1683, 0.7084], ["Sc", 0.8157, 0.1082, 0.876], ["O", 0.784, 0.9182, 0.8507], ["Sc", 0.6368, 0.3843, 0.8079], ["Sc", 0.5416, 0.1394, 0.8729], ["Sc", 0.2931, 0.0378, 0.8234], ["O", 0.5172, 0.7696, 0.9042], ["O", 0.3494, 0.9919, 0.7107], ["Sc", 0.6382, 0.9554, 0.9345], ["O", 0.7002, 0.1445, 0.845], ["O", 0.822, 0.1634, 0.6565], ["O", 0.985, 0.4872, 0.6581], ["O", 0.1958, 0.8349, 0.6578], ["O", 0.7747, 0.8781, 0.7162], ["O", 0.9292, 0.4437, 0.7222], ["O", 0.0662, 0.8308, 0.8359], ["Sc", 0.4366, 0.5495, 0.8151], ["Sc", 0.7123, 0.003, 0.6878], ["O", 0.326, 0.1723, 0.6601], ["Sc", 0.2634, 0.2579, 0.7582], ["Sc", 0.6962, 0.6861, 0.6865], ["O", 0.524, 0.882, 0.7151], ["O", 0.2377, 0.0891, 0.7832]]}, "definitions": "The barrier for holes is the channel's valence edge less the insulator's, and that for electrons is the insulator's conduction edge less the channel's. By our own rule, the glass's valence edge passes over one filled level for every 20 anions, which in oxides usually puts it 0.2 to 0.7 eV under the highest, and with nitrogen can put it further. Its conduction edge passes over up to as many empty levels that are spread over fewer than ten atoms.", "run_times": ["r²SCAN and HSE06 on the channel's crystal (8 atoms): 8 s on 16 vCPUs (Intel Xeon).", "melt, quench and vibrations of the glass with PET-MAD, 6 runs (103 atoms): 1,212 to 1,484 s each on 4 vCPUs (Intel Xeon).", "r²SCAN relaxation of the glass in the DFT code, 6 runs (103 atoms): 167 to 566 s each on 16 vCPUs (AMD EPYC, Intel Xeon).", "levels of the glass in the DFT code, once with HSE06 and twice with dielectric-dependent PBE0, 6 runs (103 atoms): 235 to 528 s each on 16 vCPUs (AMD EPYC, Intel Xeon).", "melt and quench of the insulator on the channel with PET-MAD, 10 runs (278 atoms): 946 to 2,512 s each on 16 vCPUs (AMD EPYC, Intel Xeon).", "r²SCAN relaxation of the stack in the DFT code, 10 runs (374 atoms): 227 to 465 s each on 16 vCPUs (AMD EPYC, Intel Xeon)."]}